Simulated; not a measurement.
{"formula": "Pd6Ag3Ga", "space_group": "P2_1/m", "property": "plasma frequency and Fermi velocity", "method": {"name": "r²SCAN", "program": "The DFT code and BoltzTraP2 26.3.1", "known_error": "In our tests on 28 metals, its plasma frequencies missed the measured ones by 13% in the median and were mostly too high, most of all in the magnets Fe and FeSn, at 1.7 and 2.6 times the measured."}, "notes": ["BoltzTraP2 interpolated the bands from 10418 irreducible k-points. The sums over the Fermi surface are at 300 K, without spin–orbit coupling. The plasma frequency is Drude's, unscreened. All electrons are taken to have one mean free path λ, which isn't calculated. Correlations that make electrons heavier are left out."], "values": {"plasma_frequency_eV": 3.96, "rms_fermi_velocity_1e5_m_per_s": 4.51, "resistivity_times_mean_free_path_1e-16_ohm_m2": 16.6, "lowest_plasma_frequency_eV": 3.66, "highest_plasma_frequency_eV": 4.23, "resistivity_times_mean_free_path_along_best_axis_1e-16_ohm_m2": 15.2, "resistivity_times_mean_free_path_along_worst_axis_1e-16_ohm_m2": 17.9}, "structure": {"cell": {"a": 8.487, "b": 4.094, "c": 8.974, "beta": 94.86}, "sites": [["Pd", "2e", 0.0441, 0.25, 0.3919], ["Pd", "2e", 0.1559, 0.25, 0.6877], ["Pd", "2e", 0.2191, 0.25, 0.989], ["Pd", "2e", 0.4514, 0.25, 0.598], ["Pd", "2e", 0.6534, 0.25, 0.2039], ["Pd", "2e", 0.8812, 0.25, 0.8282], ["Ag", "2e", 0.3426, 0.25, 0.2895], ["Ag", "2e", 0.5547, 0.25, 0.9039], ["Ag", "2e", 0.7532, 0.25, 0.5121], ["Ga", "2e", 0.9338, 0.25, 0.1236]], "relaxed_in": "r²SCAN", "starting_structure": "a calculated one from the Alexandria database"}, "ground_state": {"method": "r²SCAN", "program": "dft", "energy_above_hull_meV_per_atom": 16, "magnetic_order": "none"}, "notes_on_the_results": {"notes": ["The plasma frequency is 4.23 eV at 3° from c, 3.97 at 3° from the normal to the bc plane and 3.66 along b, with a root mean square of 3.96. On their own k-mesh, these sums have 0.46 states per eV and atom at the Fermi level.", "The resistivity times λ is 15.2 × 10⁻¹⁶ Ω m² at 12° from c, 16.9 at 12° from the normal to the bc plane and 17.9 along b, with a harmonic mean of 16.6."]}, "run_times": {"this_property": ["r²SCAN single point with band energies, 39 runs (20 atoms, 150 k-points): from 29 s (bands at 467 k-points) to 2.6 min (bands at 521 k-points) on 16 vCPUs, summing to 50 min.", "BoltzTraP2, band interpolation and Boltzmann transport, 4 runs (20 atoms, 10 bands): from 5 s (77 irreducible k-points) to 14 s (1,332 irreducible k-points) on 4 vCPUs (AMD EPYC), summing to 37 s.", "BoltzTraP2, band interpolation and Boltzmann transport, 2 runs (20 atoms, 10 bands): 41 s (3,736 irreducible k-points) and 4.9 min (10,418 irreducible k-points) on 32 vCPUs.", "Together these used 16 vCPU-hours."]}}